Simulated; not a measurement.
{"formula": "Mg(IO3)2", "space_group": "P2_1", "property": "relaxed structure and formation energy", "method": {"name": "r²SCAN", "program": "our DFT code", "known_error": "On oxides and halides in our tests, it missed measured formation enthalpies by 0.07 eV per atom and volumes by 1% on average. Its competing phases and elements may have used one too. Put on one zero, their energies agreed within 0.13 meV per atom in nine of ten, but about one magnetic run in fifty ended in another state."}, "notes": ["A learned potential took the relaxation's first steps, and DFT finished it. No distortion of lower symmetry was looked for, except any that an order of spins or orbitals brings, so the crystal may be unstable against one.", "The values with spin–orbit coupling rest on a further run, with no atom moved. All the others leave it out. In our tests on six compounds, our DFT code and VASP differed by 0.01 eV per atom on average in the coupling's effect on the formation energy.", "The hull is built from a list of measured and predicted phases of these elements, in the same method. Most of those were relaxed by a learned potential and then loosely by DFT, which in a few left the potential's cell as it was.", "A label such as I1 counts that element's sites, in the structure's order.", "The formation energy is relative to hcp Mg, solid I₂ and O₂ molecules.", "The gap in r²SCAN is typically 20 to 30% too narrow, by our tests."], "values": {"formation_energy_eV_per_atom": -0.979, "energy_above_hull_meV_per_atom": 0, "cohesive_energy_eV_per_atom": 3.34, "band_gap_eV": 4.04, "gap_is_direct": false, "least_direct_gap_eV": 4.12, "density_g_per_cm3": 4.62, "volume_Å3_per_atom": 14.93, "magnetic_order": "none", "formation_energy_with_spin_orbit_eV_per_atom": -0.964, "band_gap_with_spin_orbit_eV": 3.99, "least_direct_gap_with_spin_orbit_eV": 4.07, "dimensions_of_bonding": 3, "is_polar": true, "nearest_neighbours_Å": {"I–O": 1.81, "Mg–O": 2.06}, "neighbours": {"Mg": "6 O at 2.06 to 2.12 Å [MgO₆ octahedron, angles 82 to 97°]", "I1 and I2": "3 O at 1.81 to 1.82 Å [IO₃ trigonal pyramid]", "O1, O2, O3, O4, O5 and O6": "1 I at 1.81 to 1.82 Å and 1 Mg at 2.06 to 2.12 Å"}, "lowest_mixture_of_other_formulas": [{"formula": "I2O5", "space_group": "P2_1/c", "share_of_atoms": 0.56, "formation_energy_eV_per_atom": -0.221, "structure_is_from": "the Materials Project"}, {"formula": "Mg5I2O12", "space_group": "P1", "share_of_atoms": 0.422, "formation_energy_eV_per_atom": -1.749, "structure_is_by_analogy": true}, {"formula": "I2", "share_of_atoms": 0.018}], "energy_above_that_mixture_meV_per_atom": -116}, "structure": {"cell": {"a": 5.506, "b": 5.161, "c": 9.457, "beta": 90.33}, "sites": [["Mg", "2a", 0.2325, 0, 0.2455], ["I", "2a", 0.2622, 0.5734, 0.5669], ["I", "2a", 0.2697, 0.0924, 0.8994], ["O", "2a", 0.0127, 0.2331, 0.3731], ["O", "2a", 0.089, 0.2875, 0.7786], ["O", "2a", 0.1567, 0.2143, 0.0662], ["O", "2a", 0.3322, 0.7843, 0.4195], ["O", "2a", 0.4494, 0.7764, 0.1073], ["O", "2a", 0.4712, 0.7216, 0.6925]], "relaxed_in": "r²SCAN", "before_relaxation": {"source": "a calculated one from the Materials Project", "space_group": "P2_1", "cell": {"a": 5.502, "b": 5.068, "c": 9.459, "beta": 90.28}, "sites": [["Mg", "2a", 0.2338, 0, 0.2455], ["I", "2a", 0.2615, 0.5687, 0.5673], ["I", "2a", 0.268, 0.0859, 0.9001], ["O", "2a", 0.0129, 0.2342, 0.3739], ["O", "2a", 0.0888, 0.2846, 0.779], ["O", "2a", 0.1557, 0.2152, 0.066], ["O", "2a", 0.3328, 0.7818, 0.4198], ["O", "2a", 0.4512, 0.7734, 0.1074], ["O", "2a", 0.4691, 0.7233, 0.6924]]}}, "measured": ["The measured bulk modulus is 22.2 GPa, from the measured equation of state (quoted by Liang et al., Progress in Materials Science, 2023)."], "notes_on_the_results": {"notes": ["Through its 6 O, Mg shares corners with 6 I. Through its 3 O, each I shares corners with 3 Mg.", "Only estimates put some other structures of this formula higher, so one may still be lower. They rest on stored DFT results in our DFT code's r²SCAN+rVV10, shifted by a fit to the scale of our DFT code's r²SCAN. Only the shift depends on structures that a learned potential relaxed. The nearest are in space groups P3 and P2_1/c, and are estimated to lie about 25 and 55 meV per atom higher.", "The relaxed crystal is itself among the listed phases, one from the Materials Project, and the Materials Project or the COD lists a sample in its space group.", "No moments survive from a start with parallel spins.", "The band gap is indirect, from a point near k = (0.23, 0, 0.42) to the zone-boundary point k = (0.5, 0, 0). The least direct gap lies at a point near k = (0.4, 0, 0). Here k is in the reciprocal axes of the conventional cell."]}, "run_times": {"relaxation_and_ground_state": ["The learned potential PET-MAD, first guess at the structure, which DFT may not use (18 atoms): 14 s on 4 vCPUs (AMD EPYC).", "Our DFT code, r²SCAN single point, 2 runs (18 atoms): 17 s (24 k-points) and 28 s (36 k-points, spin-polarised) on 4 vCPUs (AMD EPYC).", "Our DFT code, r²SCAN single point (18 atoms, 150 k-points): 11 s on 16 vCPUs (AMD EPYC).", "Our DFT code, r²SCAN relaxation (18 atoms, 36 k-points, 7 steps): 12 s on 16 vCPUs (AMD EPYC).", "Our DFT code, r²SCAN single point with band energies (18 atoms, 36 k-points, bands at 91 k-points): 26 s on 16 vCPUs (Intel Xeon).", "Our DFT code, r²SCAN single point with band energies, 2 runs (18 atoms, 36 k-points): 16 s (bands at 11 k-points) and 37 s (bands at 23 k-points) on 4 vCPUs (AMD EPYC).", "Our DFT code, r²SCAN+SOC single point with band energies (18 atoms, 24 k-points, bands at 15 k-points): 17 s on 16 vCPUs (AMD EPYC).", "Together these used 25 vCPU-minutes."]}}